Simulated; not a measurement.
{"formula": "SrO", "space_group": "P6_3/mmc", "property": "electric field gradients and quadrupole couplings", "method": {"name": "r²SCAN", "program": "dft", "known_error": "In our tests on 74 crystals, 83 quadrupole couplings of various elements lay typically 10% from the measured ones, and within 25% four times in five, though small ones can be far off."}, "notes": ["The gradients are for atoms at rest. Vzz is the tensor's principal value of largest size. A coupling is the size of eQVzz/h, for the isotope's tabulated quadrupole moment Q (Stone, IAEA, INDC(NDS)-0833, 2021).", "The remaining notes are on the crystal's structure and ground state.", "The gap in r²SCAN is typically 20 to 30% too narrow, by our tests."], "structure": {"cell": {"a": 3.547, "c": 6.209}, "sites": [["Sr", "2c", "1/3", "2/3", 0.25], ["O", "2a", 0, 0, 0]], "relaxed_in": "r²SCAN", "starting_structure": "a calculated one from the Open Quantum Materials Database"}, "values": {"sites": {"Sr": {"Vzz_1e21_V_per_m2": -6.53, "asymmetry": 0.0, "isotope": "87Sr", "quadrupole_coupling_size_MHz": 48.2, "highest_NQR_line_MHz": 8.03}, "O": {"Vzz_1e21_V_per_m2": -1.13, "asymmetry": 0.0, "Vzz_axis": "along c", "isotope": "17O", "quadrupole_coupling_size_MHz": 0.699, "highest_NQR_line_MHz": 0.21}}}, "ground_state": {"method": "r²SCAN", "program": "dft", "energy_above_hull_meV_per_atom": 91, "magnetic_order": "none"}, "notes_on_the_results": {"notes": ["By Löwdin's projections, O's p orbital along the axis of Vzz holds 1.67 electrons, and the two across it 1.66 each on average. These counts move charge from anions to cations, so they compare only between sites with like neighbours, and to about 0.03 electron. In our tests an imbalance of under 0.2 electron followed the gradient poorly.", "The remaining notes are on the crystal's structure and ground state.", "The crystal lies 91 meV per atom above another structure of this formula, a measured one (COD 7200689) in space group Fm-3m."]}, "run_times": {"this_property": ["r²SCAN single point with electric field gradients (4 atoms, 726 k-points): 3 s on 4 vCPUs (AMD EPYC).", "r²SCAN single point (4 atoms, 726 k-points): 4 s on 4 vCPUs (AMD EPYC).", "Together these used 28 vCPU-seconds."]}}